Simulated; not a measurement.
{"formula": "Cs3I2Cl", "space_group": "P-3m1", "property": "effective masses", "method": {"name": "r²SCAN+rVV10 without spin–orbit coupling or phonons, as the bare bands' conductivity masses, averaged over each edge's carriers at 300 K", "program": "The DFT code and BoltzTraP2 26.3.1", "known_error": "We have no test on bands as narrow as its holes', whose masses depend strongly on the functional, and whose real carriers often hop as small polarons, while in our tests the electrons' masses of 12 semiconductors were 8% off HSE06's."}, "notes": ["A carrier's mass is the harmonic mean over directions.", "The distance to the next band is the least at one k-point, among the states within 0.1 eV of the edge.", "Spin–orbit coupling on its heavy atoms can change the masses markedly.", "Spin–orbit coupling splits a degenerate valence top, and can make the holes' density-of-states mass lighter.", "The remaining notes are on the crystal's structure and ground state.", "The gap of a halide in r²SCAN+rVV10 is typically 25 to 35% too narrow, by our tests.", "With spin–orbit coupling a gap in r²SCAN+rVV10 is usually too narrow, so it needn't be nearer the real one than the gap without."], "values": {"electron_mass_mₑ": 0.38, "electron_masses_by_direction_mₑ": {"in the ab plane": 0.39, "along c": 0.36}, "electron_density_of_states_mass_mₑ": 0.37, "effective_density_of_conduction_states_at_300_K_per_cm3": 5.7e+18, "conduction_bottom_at": "Γ", "distance_to_the_next_conduction_band_eV": 1.14, "hole_mass_mₑ": 4.9, "hole_masses_by_direction_mₑ": {"in the ab plane": 3.4, "along c": 36}, "hole_density_of_states_mass_mₑ": 6.7, "effective_density_of_valence_states_at_300_K_per_cm3": 4.4e+20, "valence_top_at": "Γ", "distance_to_the_next_valence_band_eV": 0.0}, "structure": {"cell": {"a": 5.241, "c": 12.817}, "sites": [["Cs", "1a", 0, 0, 0], ["Cs", "2d", "1/3", "2/3", 0.3613], ["I", "2d", "1/3", "2/3", 0.819], ["Cl", "1b", 0, 0, 0.5]], "relaxed_in": "r²SCAN+rVV10", "starting_structure": "a calculated one from the Open Quantum Materials Database"}, "ground_state": {"method": "r²SCAN+rVV10", "program": "dft", "energy_above_hull_meV_per_atom": 49, "magnetic_order": "none"}, "notes_on_the_results": {"notes": ["Two bands meet at the valence top, to within 5 meV."]}, "run_times": {"this_property": ["r²SCAN+rVV10 single point with band energies, 3 runs (6 atoms, 36 k-points): from 6 s (bands at 16 k-points) to 13 s (bands at 31 k-points) on 4 vCPUs (Intel Xeon), summing to 28 s.", "r²SCAN+rVV10 single point with band energies, 3 runs (6 atoms, 36 k-points): from 6 s (bands at 146 k-points) to 25 s (bands at 320 k-points) on 16 vCPUs, summing to 44 s.", "BoltzTraP2, band interpolation and Boltzmann transport (6 atoms, 6 bands, 243 irreducible k-points): 9 s on 4 vCPUs (Intel Xeon).", "Together these used 14 vCPU-minutes."]}}